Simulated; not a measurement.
{"formula": "Mg", "space_group": "P6_3/mmc", "property": "the elastic constants, and the bulk, shear and Young's moduli", "method": {"name": "small strains, starting from the crystal as relaxed in rVV10", "program": "VASP 6.6.1", "run_in": "rVV10", "as_run": ["VASP strained the relaxed crystal, in rVV10."], "in_general": "The cell is strained slightly along each independent direction, its atoms are relaxed, and the elastic constants are read from the stresses, in the ground state's own method and magnetic order. The moduli are Hill's means for a dense polycrystal at 0 K. They say how a perfect crystal gives at first, and nothing of when it yields or breaks. Our DFT code, VASP or ABINIT gives the forces and stresses, and our own scripts fit the constants to them. Outside our DFT code they also relax the atoms, and they correct VASP's stress for its cutoff."}, "notes": ["VASP strained the relaxed crystal, in rVV10."], "values": {"bulk_modulus_in_GPa": 37, "shear_modulus_in_GPa": 18, "Young's_modulus_in_GPa": 47}, "structure": {"cell": {"a": 3.166, "c": 5.192}, "sites": [["Mg", "2c", "1/3", "2/3", 0.25]], "relaxed_in": "rVV10", "starting_structure": "a measured one from the Crystallography Open Database"}, "notes_on_the_results": {"notes": ["Elastic constants in GPa (atoms relaxed under strains of about 2%, x along a and y in the plane of a and b): C₁₁ = 63.2, C₁₂ = 30.1, C₁₃ = 20.7, C₃₃ = 67.8, C₄₄ = 17.6.", "A polycrystal, by Hill's mean: bulk modulus 37.4 GPa, shear modulus 18.3 GPa, Young's modulus 47.3 GPa, Poisson's ratio 0.29."]}, "run_times": {"this_calculation": ["The learned potential PET-OMat, finite-difference Hessian to precondition DFT's relaxation, 4 runs (2 atoms): 1 to 13 s each on 4 vCPUs (AMD EPYC), summing to 28 s.", "VASP, rVV10 relaxation in a fixed cell for the elastic constants, 4 runs (2 atoms, 10,816 k-points): from 39 s (1 step) to 7.8 min (4 steps) on 16 vCPUs, summing to 16 min.", "Together these used 4.2 vCPU-hours."]}}